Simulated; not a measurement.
{"formula": "Cs2HfF6", "space_group": "P-3m1", "property": "point defect", "of": {"defect": "Ta on Hf's site"}, "method": {"name": "r²SCAN supercell at one k-point, searched from several starting structures in PBEsol, corrected for its size, and set against HSE06's band edges", "program": "VASP 6.6.1, with our DFT code for the band edges and the permittivity, and pydefect 0.10.1 for the correction"}, "notes": ["Charges from +1 to −3 were calculated, in a supercell of 54 atoms whose images lie 10.0 Å apart. There, at one mean-value k-point, away from Γ, VASP relaxed 22 defect structures with PBEsol, and then, with r²SCAN, the best at each charge that the defect held. A relaxation stops, often at its first step in the second functional, once it is predicted to gain under 4 meV more in the first or 8 meV in the second, and that gain is counted. One that runs out of steps may have up to 50 meV left. The size correction (after Kumagai and Oba) uses a static permittivity of 7.2 to 7.5 by axis.", "The band edges are HSE06's, by our DFT code, 9.6 eV apart. Aligned by the mean electrostatic potential, HSE06's valence-band top lies 1.04 eV below r²SCAN's, and its conduction-band bottom 0.27 eV above r²SCAN's, whose gap is 8.27 eV with the supercell's settings. These values leave out spin–orbit coupling, which narrows the ground state's gap by 0.06 eV. Unless it is said below, a deep level stays put while those edges move, so its depth changes by that edge's shift.", "Each charge's spin was chosen at a k-point that splits degenerate levels, and in PBEsol unless another came close there, so a higher one may be the true one. Only the nearest neighbours are listed, so longer bonds may be left out.", "Spin–orbit coupling is left out, though it is strong in the 5d shell of Ta, so any level or spin that involves that shell is less sure.", "The remaining notes are on the crystal's structure and ground state.", "The gap of a halide in r²SCAN is typically 25 to 35% too narrow, by our tests."], "caution": "Some of these results are doubtful; see the notes after them.", "structure": {"cell": {"a": 6.382, "c": 4.982}, "sites": [["Cs", "2d", "1/3", "2/3", 0.3033], ["Hf", "1a", 0, 0, 0], ["F", "6i", 0.1514, 0.8486, 0.7778]], "relaxed_in": "r²SCAN", "starting_structure": "a measured one from the Crystallography Open Database"}, "values": {"stable_charges": null, "transition_levels": null}, "ground_state": {"method": "r²SCAN", "program": "our DFT code", "energy_above_hull_meV_per_atom": 0, "magnetic_order": "none"}, "notes_on_the_results": {"notes": ["The defect's levels aren't settled, since at a charge of −3 a run didn't finish or didn't settle.", "The study goes on without counting those runs of the defect, so none of the numbers below is settled. As the Fermi level rises through the gap, the defect's charge goes from +1 to 0, then −1. (+1/0) lies 6.65 eV above the valence-band top and 2.93 eV below the conduction-band bottom. (0/−1) lies 8.53 eV above the valence-band top and 1.05 eV below the conduction-band bottom. A missing state could only deepen the donor level.", "At a charge of +1, it has 6 F at 1.91 Å, where Hf had 6 F at 2.01 Å. At a charge of 0, with one unpaired electron and 90% of the atoms' spin on one Ta, it has 6 F at 1.99 Å, where Hf had 6 F at 2.01 Å. At a charge of −1, with two unpaired electrons and 91% of the atoms' spin on one Ta, it has 6 F at 2.06 to 2.15 Å, where Hf had 6 F at 2.01 Å.", "Formation energy, not settled: −0.83 eV with the Fermi level in mid-gap (−5.62 eV at the valence-band top and −0.02 eV at the conduction-band bottom), under the conditions of growth that favour the defect most, with chemical potentials, counted from the elements at 0 K, of 0.00 eV for Ta and −3.32 eV for Hf, in equilibrium with elemental Ta, solid Cs₂TaF₇ (structure by analogy) and solid Cs₃TaF₈ (structure by analogy). Where the energy is below zero, the defect would form until it had moved the Fermi level.", "At a charge of 0 the defect can capture a hole from the valence-band top, which frees 6.65 eV. Its luminescence isn't settled, since its levels aren't, so these numbers are only for information. The atoms then move, by 5.3 amu^½ Å in mass-weighted distance, and give 1.57 eV to phonons, so the emission peaks at 5.07 eV. Of that relaxation, 0.58 eV is the correction for the cell's size, mostly for the ions' polarisation beyond it. The motion and its forces are only those within the cell. By the forces that set off that motion, the phonons' mean energy is 53 meV, and so the Huang–Rhys factor is 30. That makes the band 0.68 eV wide at half its height in the cold, and 0.77 eV at 300 K. The two states' parabolas cross 4.1 eV up, which is the classical barrier to capture without light. Any error in HSE06's gap passes into these energies.", "At a charge of −3 at least one starting structure didn't settle, or rearranged the whole cell, and is left out. Where Ta has a partly filled d or f shell, its levels are less sure, since r²SCAN misplaces such a shell.", "The remaining notes are on the crystal's structure and ground state.", "Learned potentials relaxed some other structures of this formula and put them higher, and DFT didn't calculate them, so one may still be lower."], "on_the_method": {"known_error": "Twenty donors' levels were 0.15 eV from measured ones on average, but the seven deeper than 0.1 eV were 0.4 off and the worst 1.4; formation energies were 0.5 eV off for Schottky and Frenkel pairs, nearly all in halides, and a like calculation of neutral oxygen vacancies was 0.8 eV off."}}, "run_times": {"this_property": ["Our DFT code, r²SCAN single point (9 atoms, 60 k-points): 3 s on 4 vCPUs (Intel Xeon Platinum 8488C).", "Our DFT code, HSE06 single point with band energies (9 atoms, 36 k-points, bands at 2 k-points): 36 s on 16 vCPUs (Intel Xeon).", "Our DFT code, r²SCAN single point with band energies (9 atoms, 150 k-points, bands at 4 k-points): 8 s on 4 vCPUs (Intel Xeon 6975P-C).", "Our DFT code, r²SCAN DFPT Γ-point phonons, permittivity and Born charges with their ground state (9 atoms, 60 k-points, further k-points of its own for the field's response): 32 s on 4 vCPUs (AMD EPYC).", "pydefect, finite-size charge corrections, 25 runs: 2 to 3 s each on 4 vCPUs, summing to 60 s.", "Its runs, timed or not, include those on the perfect crystal, and any on an element, but not those behind its hull of competing phases."]}}